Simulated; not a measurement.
{"formula": "InTaO4", "space_group": "Pnc2", "property": "effective masses", "method": {"name": "r²SCAN without spin–orbit coupling or phonons, as the bare bands' conductivity masses, averaged over each edge's carriers at 300 K", "program": "The DFT code and BoltzTraP2 26.3.1", "known_error": "In our tests against HSE06 with spin–orbit coupling, r²SCAN's mean masses were 8% off for the electrons of 12 semiconductors and 13% off for the holes of nine, which were mostly too light."}, "notes": ["A carrier's mass is the harmonic mean over directions.", "The distance to the next band is the least at one k-point, among the states within 0.1 eV of the edge.", "Coordinates of k are in the reciprocal axes of the conventional cell.", "The remaining notes are on the crystal's structure and ground state.", "In a wide-gap oxide of Ti, V, Nb, Ta, Mo or W, the gap in r²SCAN is typically 0 to 15% below the measured edge of absorption, by our tests."], "caution": "The crystal's structure or ground state is in some doubt; see the notes after the results.", "values": {"electron_mass_mₑ": 1.3, "electron_masses_by_direction_mₑ": {"along a": 0.78, "along c": 1.5, "along b": 2.4}, "electron_density_of_states_mass_mₑ": 1.3, "effective_density_of_conduction_states_at_300_K_per_cm3": 3.9e+19, "conduction_bottom_at": "Γ", "distance_to_the_next_conduction_band_eV": 0.45, "hole_mass_mₑ": 2.2, "hole_masses_by_direction_mₑ": {"along c": 1.1, "along a": 3.1, "along b": 8.9}, "hole_density_of_states_mass_mₑ": 4.6, "effective_density_of_valence_states_at_300_K_per_cm3": 2.5e+20, "valence_top_at": "near k = (0.25, 0, 0)", "distance_to_the_next_valence_band_eV": 0.14}, "structure": {"cell": {"a": 5.237, "b": 4.804, "c": 5.774}, "sites": [["In", "2a", 0, 0, 0], ["Ta", "2b", 0.5, 0, 0.3624], ["O", "4c", 0.1922, 0.2095, 0.2879], ["O", "4c", 0.3483, 0.7409, 0.5689]], "relaxed_in": "r²SCAN", "starting_structure": "a calculated one from the Alexandria database"}, "ground_state": {"method": "r²SCAN", "program": "dft", "energy_above_hull_meV_per_atom": 30, "magnetic_order": "none"}, "notes_on_the_results": {"notes": ["The remaining notes are on the crystal's structure and ground state.", "The crystal lies 30 meV per atom above another structure of this formula, a measured one (COD 4329321) in space group P2/c."]}, "run_times": {"this_property": ["r²SCAN single point with band energies, 2 runs (12 atoms, 72 k-points): 8 s (bands at 1 k-point) and 16 s (bands at 75 k-points) on 4 vCPUs (AMD EPYC).", "r²SCAN single point with band energies, 4 runs (12 atoms, 72 k-points): from 11 s (bands at 249 k-points) to 14 s (bands at 320 k-points) on 16 vCPUs (AMD EPYC), summing to 49 s.", "BoltzTraP2, band interpolation and Boltzmann transport (12 atoms, 6 bands, 567 irreducible k-points): 7 s on 4 vCPUs (Intel Xeon).", "Together these used 15 vCPU-minutes."]}}